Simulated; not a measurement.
{"formula": "MoP4O12", "space_group": "C2/c", "property": "Bader charges", "method": {"name": "r²SCAN+U (U = 2.7 eV on Mo), with Bader's analysis of the density", "program": "our DFT code", "known_error": "In our tests on over 100 crystals, our DFT code's and VASP's mean charges of an element differed by 0.01 e in the median, and by about 0.3 e at most, in perchlorates, where our DFT code's match a calculation with all the electrons."}, "notes": ["Sites are numbered by element in the order of the structure's list, and are given only where an element's atoms differ by 0.05 e or more.", "A Bader charge is not an oxidation state: in a salt it's usually smaller, and in an alloy it also counts how the atoms share the space.", "Our own script averages the atoms' charges, and gives any maximum of the density on a bond between two like atoms of a non-metal or metalloid to those atoms.", "The remaining notes are on the crystal's structure and ground state.", "The gap in r²SCAN+U may be too narrow, but a U on Mo or W can also open a gap in a crystal that is really a metal.", "r²SCAN+U can choose the wrong magnetic order, or give one to a crystal that really has none."], "structure": {"cell": {"a": 11.911, "b": 8.335, "c": 9.956, "beta": 117.98}, "sites": [["Mo", "4c", 0.25, 0.25, 0], ["P", "8f", -0.0128, 0.2381, 0.0252], ["P", "8f", 0.1805, 0.0024, 0.6993], ["O", "8f", 0.0369, 0.3804, 0.4099], ["O", "8f", 0.0533, 0.0947, 0.1499], ["O", "8f", 0.0658, 0.2451, 0.9391], ["O", "8f", 0.1435, 0.1503, 0.5875], ["O", "8f", 0.2229, 0.0611, 0.8586], ["O", "8f", 0.2248, 0.4025, 0.8224]], "relaxed_in": "r²SCAN+U (U = 2.7 eV on Mo)", "starting_structure": "a calculated one from the Materials Project"}, "values": {"mean_charges_e": {"Mo": 2.54, "P": 3.87, "O": -1.5}, "charges_of_unlike_sites_e": {"P1": 3.84, "P2": 3.9, "O1": -1.46, "O2": -1.6, "O3": -1.43, "O4": -1.6, "O5": -1.46, "O6": -1.47}, "mean_basin_volumes_Å3": {"Mo": 10.7, "P": 2.9, "O": 16.1}}, "ground_state": {"method": "r²SCAN+U", "program": "our DFT code", "energy_above_hull_meV_per_atom": 33, "magnetic_order": "antiferromagnetic"}, "notes_on_the_results": {"notes": ["The remaining notes are on the crystal's structure and ground state.", "Another structure of this formula, one from the Materials Project in space group C2/c too but with its atoms arranged differently, lies 23 meV per atom below the crystal."]}, "run_times": {"this_property": ["Our DFT code, r²SCAN+U single point with Bader charges (34 atoms, 100 k-points, spin-polarised): 87 s on 16 vCPUs (AMD EPYC)."]}}